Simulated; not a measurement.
{"formula": "La3CoBi", "space_group": "Pm-3m", "property": "Bader charges", "method": {"name": "r²SCAN+rVV10, with Bader's analysis of the density", "program": "our DFT code", "known_error": "In our tests on over 100 crystals, our DFT code's and VASP's mean charges of an element differed by 0.01 e in the median, and by about 0.3 e at most, in perchlorates, where our DFT code's match a calculation with all the electrons."}, "notes": ["A Bader charge is not an oxidation state: in a salt it's usually smaller, and in an alloy it also counts how the atoms share the space.", "Our own script averages the atoms' charges, and gives any maximum of the density on a bond between two like atoms of a non-metal or metalloid to those atoms.", "Electrons between the atoms, as in an electride, count as an atom's unless the density has a maximum there.", "The values leave out spin–orbit coupling.", "The remaining notes are on the crystal's structure and ground state.", "r²SCAN puts the magnetic metals Cr, Fe and Co too low in energy beside many of their compounds, so one that has been made can seem unstable, most of all where that element is among its competing phases."], "caution": "The crystal's structure or ground state is in some doubt; see the notes after the results.", "values": {"mean_charges_e": {"La": 1.03, "Co": -1.33, "Bi": -1.77}, "mean_basin_volumes_Å3": {"La": 26.1, "Co": 19.5, "Bi": 49.5}}, "structure": {"cell": {"a": 5.28}, "sites": [["La", "3c", 0, 0.5, 0.5], ["Co", "1b", 0.5, 0.5, 0.5], ["Bi", "1a", 0, 0, 0]], "relaxed_in": "r²SCAN+rVV10", "starting_structure": "a calculated one from the Alexandria database"}, "ground_state": {"method": "r²SCAN+rVV10", "program": "our DFT code", "energy_above_hull_meV_per_atom": 65, "magnetic_order": "antiferromagnetic"}, "notes_on_the_results": {"notes": ["The remaining notes are on the crystal's structure and ground state.", "Another structure of this formula, one built by analogy with a form of La₃CoSb, in space group Pnma, lies 64 meV per atom below the crystal.", "DFT often gives a metal weak moments that the real one lacks, so this one's may not be real."]}, "run_times": {"this_property": ["Our DFT code, r²SCAN+rVV10 single point with Bader charges, 2 runs (10 atoms, 7×7×7 k-mesh, spin-polarised): 17 to 21 s each on 16 vCPUs (Intel Xeon)."]}}